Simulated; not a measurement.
{"formula": "La2ZrSe5", "space_group": "Pnma", "property": "lattice thermal conductivity", "of": {"temperature_K": 600}, "method": {"name": "the phonons' Boltzmann equation with three-phonon, four-phonon and isotope scattering, and wave-like tunnelling between branches, on forces from r²SCAN+rVV10", "program": "The DFT code, phono3py 4.13 and FourPhonon 1.3, with our own scripts for the force constants", "known_error": "In our test of r²SCAN near 300 K on 44 crystals that are bonded in three dimensions, it lay typically 13% above single crystals' measured values and 50% above polycrystals', and one in ten was off by a factor of 2."}, "notes": ["The crystal is taken as perfectly ordered, and any mixing of its elements on one kind of site, as in a solid solution, would usually lower the conductivity, and greatly if their masses differ widely.", "The conductivity is a mean over directions, for the perfect lattice as it is at 0 K, whether or not that survives to this temperature.", "The force constants were fitted to the forces in 46 randomly displaced supercells, with Born charges found by perturbation theory with r²SCAN.", "The strongest bonds set the cubic forces' share, which says little of a loosely held atom.", "The carriers' medians are weighted by the heat that each mode carries, and that of the free path needn't be the product of the other two. These medians follow whichever modes still carry the heat, so more scattering can raise them.", "Branches are counted from the lowest at each wavevector.", "The phonons' mesh has 175 wavevectors, and a listed mode's share of the heat is that of all its equivalent wavevectors together. The modes nearest Γ also stand for the longer waves that the mesh misses, so their shares, and those of the lowest frequencies, depend on the mesh. The four-phonon rates are sampled at random, so the lifetime and share of a mode that is scattered mostly that way can be far off.", "Tunnelling between branches is in the conductivity, and is left out of the shares of the heat and of the medians.", "An element's sites are numbered in the order in which the structure lists them.", "Wavevectors q are in the reciprocal axes of the conventional cell."], "caution": "The crystal's structure or ground state is in some doubt; see the notes after the results.", "values": {"conductivity_W_per_m_K": 0.94, "conductivity_by_axis_W_per_m_K": {"a": 0.7, "b": 1.1, "c": 0.98}, "isotopically_pure_conductivity_W_per_m_K": 0.95, "conductivity_in_100_nm_grains_W_per_m_K": 0.85, "conductivity_by_axis_within_one_100_nm_grain_W_per_m_K": {"a": 0.63, "b": 1.1, "c": 0.88}, "frequency_below_which_heat_is_carried_in_100_nm_grains_cm-1": {"50%": 47, "90%": 131}, "percent_of_heat_by_the_lowest_three_branches_in_100_nm_grains": 49, "lattice_thermal_diffusivity_mm2_per_s": 0.57, "isochoric_heat_capacity_MJ_per_m3_K": 1.65, "heat_carriers": {"median_free_path_nm": 7.6, "median_speed_km_per_s": 2.1, "median_lifetime_ps": 3.3, "percent_of_heat_capacity_that_carries_half_the_heat": 0.84}, "frequency_below_which_heat_is_carried_cm-1": {"50%": 42, "90%": 122}, "percent_of_heat_by_frequency_cm-1": {"0 to 20": 11, "20 to 40": 36, "40 to 60": 17, "60 to 80": 11, "80 to 100": 8, "100 to 120": 6, "120 to 140": 3, "140 to 160": 2, "160 to 180": 1, "over 180": 4}, "percent_of_heat_by_branch": {"1": 21, "2": 22, "3": 12, "4": 6, "5": 4, "6": 2, "7 to 96": 34}, "modes_that_carry_the_most_heat": [{"branch": 3, "at": "q = (0, 0, 1/7)", "equivalent_wavevectors": 2, "frequency_cm-1": 26, "speed_km_per_s": 4.1, "lifetime_ps": 12, "percent_of_heat": 3.1}, {"branch": 3, "at": "q = (0, 1/5, 0)", "equivalent_wavevectors": 2, "frequency_cm-1": 35, "speed_km_per_s": 4.1, "lifetime_ps": 7.9, "percent_of_heat": 2.9}, {"branch": 4, "at": "q = (0, 1/5, 1/7)", "equivalent_wavevectors": 4, "frequency_cm-1": 47, "speed_km_per_s": 4.5, "lifetime_ps": 4.3, "percent_of_heat": 2.9}, {"branch": 2, "at": "q = (0, 0, 1/7)", "equivalent_wavevectors": 2, "frequency_cm-1": 17, "speed_km_per_s": 2.8, "lifetime_ps": 19, "percent_of_heat": 2.4}, {"branch": 2, "at": "q = (1/5, 0, 1/7)", "equivalent_wavevectors": 4, "frequency_cm-1": 22, "speed_km_per_s": 2.6, "lifetime_ps": 11, "percent_of_heat": 2.2}, {"branch": 2, "at": "q = (1/5, 0, 0)", "equivalent_wavevectors": 2, "frequency_cm-1": 15, "speed_km_per_s": 2.6, "lifetime_ps": 24, "percent_of_heat": 2.2}, {"branch": 2, "at": "q = (1/5, 1/5, 1/7)", "equivalent_wavevectors": 8, "frequency_cm-1": 28, "speed_km_per_s": 2.5, "lifetime_ps": 6.2, "percent_of_heat": 2.1}, {"branch": 1, "at": "q = (0, 1/5, 0)", "equivalent_wavevectors": 2, "frequency_cm-1": 20, "speed_km_per_s": 2.6, "lifetime_ps": 13, "percent_of_heat": 2.0}], "heat_capacity_weighted_anharmonic_linewidth_percent_of_frequency": 3.4, "cubic_forces_at_classical_thermal_displacements_percent_of_harmonic": 22, "four_phonon_percent_of_heat_carrying_phonons_scattering": 17, "tunnelling_percent_of_conductivity": 34}, "structure": {"cell": {"a": 11.999, "b": 8.558, "c": 7.734}, "sites": [["La", "8d", 0.1724, 0.0001, 0.0568], ["Zr", "4c", 0.0099, 0.25, 0.5756], ["Se", "4c", 0.0048, 0.25, 0.9445], ["Se", "4c", 0.1913, 0.25, 0.3572], ["Se", "4c", 0.2908, 0.25, 0.8388], ["Se", "8d", 0.0747, 0.5366, 0.6771]], "relaxed_in": "r²SCAN+rVV10", "starting_structure": "a calculated one from the Materials Project"}, "ground_state": {"method": "r²SCAN+rVV10", "program": "dft", "energy_above_hull_meV_per_atom": 0, "magnetic_order": "none"}, "notes_on_the_results": {"notes": ["The conductivity would be 16% higher without four-phonon scattering, and unchanged in the relaxation-time approximation.", "Our own correction for the longest sound waves, which phono3py's mesh samples poorly, gives 10% of the conductivity.", "The grains' walls are taken to scatter every phonon. The conductivity in grains includes 0.32 W/(m K) of tunnelling, which was calculated again with the walls' scattering added to the modes' widths. The values by axis within one grain include tunnelling.", "Tunnelling isn't calculated again for the mean values without four-phonon scattering and with one isotope of each element, but is held at 0.32 W/(m K).", "By the fitted force constants, the lowest optical mode at Γ is 42 cm⁻¹, with 62% of its kinetic energy on La and 38% on Se (15% on Se4 and 13% on Se2); and the lowest mode of the waves that double the cell, at q = (1/2, 0, 0), is 26 cm⁻¹, moving the atoms mostly along c, with 47% of its kinetic energy on Se (20% on Se4) and 44% on La. Under 40 cm⁻¹ the fit can be off by tens of cm⁻¹, and can hide a weak instability. A mode can be low because its atoms are heavy, so these shares needn't show which atom is held most loosely.", "A separate calculation of its harmonic spectrum, by frozen waves, found no imaginary mode at its own wavevectors.", "The remaining notes are on the crystal's structure and ground state.", "At its size, the gap in r²SCAN+rVV10 is typically 20 to 40% too narrow, by our tests, and can be under half the real one."]}, "run_times": {"this_property": ["Drawing of randomly displaced supercells: 2 s on 4 vCPUs (Intel Xeon).", "r²SCAN+rVV10 single point, 50 runs: from 25 s (128 atoms, 2 k-points) to 4.5 min (160 atoms, 4 k-points) on 16 vCPUs, summing to 63 min.", "r²SCAN DFPT permittivity and Born charges with their ground state (32 atoms, 36 k-points, further k-points of its own for the field's response): 2.2 min on 16 vCPUs (AMD EPYC).", "phono3py and FourPhonon, phonon Boltzmann transport with three-phonon scattering and randomly sampled four-phonon processes, after a fit of force constants to given forces (32 atoms, 175 three-phonon q-points): 7.3 min on 16 vCPUs (AMD EPYC).", "Together these used 19 vCPU-hours."]}}